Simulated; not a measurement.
{"fragment": "cyclo[CH2CH2CH2CH2CH]", "formula": "C5H9", "face": "θ-CuAl₂(001)", "about": "Part of a network of reactions for the thermal atomic layer deposition of CuAl2 on itself. The slab was cut from the crystal at rev-vdW-DF2's lattice (a = 6.044, c = 4.870 Å), and is 7.1 Å thick, with its lowest 55% of atoms held and Al outermost. In rev-vdW-DF2 it had the lowest surface energy of 29 endings of 9 low-index faces that aren't polar, each in its smallest cell, at chemical potentials midway between those of the film's equilibria with its two neighbouring solids. In rev-vdW-DF2's tests of this slab with Cl, CO and an adatom, a finer k-mesh than the energies' moved an energy of adsorption by up to 0.07 eV (5.8%), a wider cell (where the site was the same) by 0.02 eV (1.8%), and more held layers by 0.10 eV (8.0%), where the percentages are of those energies' mean size. The film is taken to be this form of the crystal, though it may grow in another, or be amorphous.", "method": "Plane-wave PAW DFT. rev-vdW-DF2 made the structures and vibrations, from starts that learned potentials proposed, and r²SCAN+rVV10, optB88-vdW and RPBE are single points on those structures. optB88-vdW is close kin to rev-vdW-DF2, so their agreement shows little, and RPBE has no dispersion, so it binds large fragments too weakly. A star marks what is adsorbed. Each fragment is alone in its cell on a clean face, where a film that grows is crowded and rough. Energies are electronic, with no zero-point energy unless they say so. The slab is Al64Cu24, with its lowest 48 atoms held, in a cell of 1.46 nm² by 25 Å, with a dipole correction. Its k-mesh is 3×3 for structures and 3×3 for energies, which are extrapolated from a Gaussian smearing of 0.2 eV. Each energy had a search for lower electronic states. rev-vdW-DF2's also tested for a magnet, and the other methods have spin only where it found one. Free molecules and solids were relaxed in rev-vdW-DF2 too, in cells and meshes of their own, and each method has one cutoff for them and the slab. Atoms count as bonded within 1.22 times the sum of their covalent radii plus 0.1 Å, and hollows of different stacking aren't told apart. Wavenumbers are with the slab held still, so by the reduced mass the stretch of a bond to one of its atoms is too low, by up to about half where that atom is much the lighter.", "search": "The learned potential PET-MAD relaxed 112 starts, which were made by docking it at random sites. It then tried 96 changes to the lowest. Another learned potential relaxed 144 more starts. DFT relaxed 5 of the proposed structures.", "known_errors": ["Against 9 binding energies of H, O and small molecules on Ru, Rh and Ir, derived from measurements, the mean absolute error was 0.33 eV (29% of the mean size) in rev-vdW-DF2, 0.49 (43%) in r²SCAN+rVV10, 0.33 (29%) in optB88-vdW and 0.29 (25%) in RPBE. In rev-vdW-DF2, all of them were too strong. RPBE's error is mostly that of NH₃ and two alkanes, which it binds too weakly or not at all. In rev-vdW-DF2, 7 differences between them of over 0.2 eV (0.61 on average) were 25% off, and 100% had the right sign. So rev-vdW-DF2 missed our pass mark (0.2 eV and 25%, with differences under 50% off and 85% right in sign). Trends between faces are barely tested. No measured case had a halogen, a precursor or a large ligand, or was on Mo or a compound.", "A random 75 early fragments were searched again, about three times as hard and from another seed. In rev-vdW-DF2 that found a state over 0.1 eV lower (3% of a mean formation energy) in 6 of them, by at most 0.8 eV. The larger ones among them had had about 50 to 65 starts on PET-MAD, where later ones have 112."], "first_starts_that_became_something_else_on_PET-MAD": {"cyclo[CH2CH2CH2CHCH]* + H*": 2}, "formation_energy_eV": {"reaction": "5 CH4(g) → cyclo[CH2CH2CH2CH2CH]* + 5.5 H2(g)", "rev-vdW-DF2": 3.42, "r²SCAN+rVV10": 3.97, "optB88-vdW": 3.34, "RPBE": 4.71, "range": "1.37 eV, 35% of their mean size (0.63 eV without RPBE)", "signs": "agree"}, "in_rev-vdW-DF2": {"bonded": "C to 1 Al", "bonds_to_the_slab_Å": {"C1–Al(s)": [2.02]}, "own_bonds_Å": {"C1–C3": 1.55, "C3–C6": 1.53, "C6–C9": 1.53, "C1–C12": 1.56, "C9–C12": 1.54}, "bader_charge_e": -0.73, "bader_charges_e": {"C1": -0.6, "C3": 0.03, "C6": 0.04, "C9": 0.04, "C12": 0.03}, "work_function_eV": {"clean": 4.06, "with_it": 3.98}, "largest_move_of_a_slab_atom_Å": 0.52, "poses_and_their_eV_above_it_on_the_structures_mesh": [["C to 1 Al", 0.0], ["C to 1 Al", 0.02]], "structure_Å": "C1 0.00 0.00 2.44; H2 0.63 0.87 2.70; C3 0.63 -1.28 3.04; H4 0.51 -2.15 2.34; H5 1.71 -1.18 3.21; C6 -0.19 -1.58 4.30; H7 0.17 -0.94 5.13; H8 -0.11 -2.63 4.63; C9 -1.60 -1.17 3.90; H10 -2.29 -1.06 4.75; H11 -2.03 -1.94 3.23; C12 -1.39 0.14 3.12; H13 -2.23 0.31 2.40; H14 -1.41 1.01 3.80; Al(s) -0.13 -0.09 0.42"}, "run_times": ["a search for a fragment's poses with the learned potential PET-MAD (102 atoms): 795 s on 16 vCPUs (AMD EPYC).", "relaxations with a learned potential, and not DFT (102 atoms): 11 s on one shared H100.", "rev-vdW-DF2 relaxation of a slab, 6 runs (88 to 102 atoms): 45 to 996 s each on 16 vCPUs (AMD EPYC, Intel Xeon).", "rev-vdW-DF2 single point on a slab, with a search for lower electronic states, 3 runs (88 to 102 atoms): 29 to 269 s each on 16 vCPUs (AMD EPYC).", "r²SCAN+rVV10 single point on a slab, with a search for lower electronic states, 2 runs (88 to 102 atoms): 112 to 829 s each on 16 vCPUs (AMD EPYC, Intel Xeon).", "optB88-vdW single point on a slab, with a search for lower electronic states, 2 runs (88 to 102 atoms): 32 to 146 s each on 16 vCPUs (AMD EPYC, Intel Xeon).", "RPBE single point on a slab, with a search for lower electronic states, 2 runs (88 to 102 atoms): 34 to 696 s each on 16 vCPUs (AMD EPYC, Intel Xeon).", "rev-vdW-DF2 force constants of an adsorbate by finite differences in the DFT code, 3 runs (102 atoms): 663 to 2,432 s each on 16 vCPUs (AMD EPYC, Intel Xeon)."]}